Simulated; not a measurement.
{"property": "migration barrier of a dopant or an impurity", "host": "AlAs", "host_structure": "zinc-blende", "guest": "Cl", "defect": "interstitial Cl", "charge": 1, "unpaired_electrons": 0, "choice_of_charge": "A rough first look in r²SCAN tried the charges +1 and −1. This one was taken as the lowest of those over part of the gap. It needn't be the stable one at a given Fermi level.", "definition": "The highest point of the lowest path that was found on which the guest can travel without end in at least one direction, counted from the defect's lowest form (a form is a relaxed local minimum), at a fixed charge and spin. As for diffusion in equilibrium, the path needn't pass through that form, though a guest that starts there has to get out of it first. The guest may take a host atom's site while that atom stays beside it (within 3.3 Å for the lowest form, unless the path has a lower one, and about 4.7 Å on the way, or 0.3 Å more in the larger cell). It leaves out the energy to form the defect, and any trapping at others.", "method": "Plane-wave PAW DFT in our DFT code, on the host's r²SCAN lattice, with the supercell fixed and all atoms free. Forms were relaxed from many starts and joined by climbing-image elastic bands, in r²SCAN at 420 eV, in 64 sites with 2×2×2 k-points. The search then went on from its low forms and hops in 216 sites with one mean-value k-point. In all it took 63 relaxations and 46 bands in r²SCAN. r²SCAN's barrier is from single points on the deciding structures, at 520 eV with 2×2×2 k-points. HSE06's adds to each of those the change from r²SCAN to HSE06 in the 64-site cell, where both relaxed the forms and the bands. HSE06 had no search of its own. The barrier has no spin polarisation. Single points at 420 eV, with the searches' k-points, then tested the lowest form and the highest saddle against r²SCAN's triplet and, if that lay under 2.5 eV above, against a start with opposite spins. Warnings about magnetism can come from those. A charged cell has a uniform background, and no correction, which would nearly cancel in a barrier. There is no zero-point, thermal, spin–orbit or added dispersion term.", "known_errors": "Against measured barriers of interstitials, r²SCAN missed 13 in covalent semiconductors, mostly silicon, by 0.11 eV on average (at worst 0.75 too low); 5 of H, Li and He in TiO₂, SnO₂ and In₂O₃ by 0.42 eV on average (at worst 1.15 too low); and 10 loosely measured ones, most in nitrides, by 0.43 eV on average (at worst 1.15 too low). HSE06 did about as well. None was of a halogen or in HfO₂, ZrO₂ or Al₂O₃, and a measured barrier can include trapping or be along a harder direction. The search can miss a lower form or path. A second one, with other random starts and twice the effort, moved 3 of 97 barriers by over 0.1 eV. VASP, on the same structures, came within 0.02 eV of 18 r²SCAN barriers of closed-shell defects in hosts with a gap, on average, and 0.11 at worst.", "migration_barrier_eV": {"r2SCAN": 1.29, "HSE06": 1.29}, "r2SCAN_barrier_is_for_travel": "in all three dimensions", "directions": {"about": "These are r²SCAN's as relaxed, and those by extent count from form A. Directions and planes are in the conventional cell, and stand for their equivalents, which together may span more dimensions than one path does. All but the lowest had a lighter search, and so are upper bounds.", "r2SCAN_barriers_by_extent_of_travel_eV": {"in all three dimensions": 1.31}}, "path": {"about": "Structures and energies here are r²SCAN's as relaxed, before the final single points, and energies count from form A. A letter stands for all of a form's copies by symmetry, and a hop may be taken either way. Up to five of the lowest forms are listed, with those on the path. Other atoms than those named may lie well off their sites. A hop's end can differ from its form's energy, since with few k-points the copies do, and since nearly alike structures count as one form.", "forms": {"A": {"r2SCAN_energy_eV": 0.0, "is": "Cl between the sites. Nearest to the guest are 1 Al at 2.21 Å and 1 As at 2.27 Å."}, "B": {"r2SCAN_energy_eV": 1.32, "is": "Cl 0.9 Å from a site of As, with a displaced As atom 3.1 Å from it. Nearest to the guest are 2 Al at 2.30 Å."}, "C": {"r2SCAN_energy_eV": 1.68, "is": "Cl between the sites. Nearest to the guest are 4 Al at 2.41 to 2.45 Å and 6 As at 2.98 to 3.01 Å."}}, "hops": [{"hop": 1, "between": ["A", "A"], "largest_moves": "Al by 1.2 Å and Cl by 1.1 Å", "r2SCAN_energies_along_it_eV": [0.0, 0.47, 1.07, 0.43, 0.0]}, {"hop": 2, "between": ["A", "A"], "largest_moves": "Cl by 2.0 Å and As by 1.4 Å", "r2SCAN_energies_along_it_eV": [0.07, 0.19, 0.52, 1.31, 0.49, 0.1, 0.0], "is_the_highest": true}], "a_sequence_of_hops_that_repeats": [1, 2], "at_the_highest_saddle": "Nearest to the guest are 1 As at 2.24 Å and 2 Al at 2.39 to 2.41 Å."}, "r2SCAN_as_relaxed_by_sites_in_the_supercell_eV": {"64": 1.3, "216": 1.31, "64, for the larger cell's form and saddle": 1.3}, "structures": {"about": "The cells are the host's r²SCAN ones. The atoms are those within 4.5 Å of the guest, in Å from it, as r²SCAN relaxed them. The saddle needn't lie beside the lowest form.", "space_group": "F-43m (216)", "conventional_cell_ang": [[5.678, 0.0, 0.0], [0.0, 5.678, 0.0], [0.0, 0.0, 5.678]], "supercell_ang": [[0.0, 0.0, 17.034], [17.034, 0.0, 0.0], [0.0, 17.034, 0.0]], "lowest_form": ["Cl 0.00 0.00 0.00", "Al -0.84 0.84 -1.86", "As 1.58 -1.58 0.40", "As -2.05 2.06 -0.08", "Al -0.36 -2.65 1.57", "Al 2.65 0.36 1.57", "As -1.79 -1.02 2.77", "As 1.03 1.79 2.77", "Al -3.25 0.42 1.36", "Al -0.42 3.26 1.36", "As -1.91 -1.01 -2.97", "As 1.01 1.91 -2.97", "Al 2.57 -2.57 -1.59", "As -1.79 -3.84 -0.03", "As 3.84 1.79 -0.03", "Al -0.39 0.39 4.22", "Al -3.24 -2.41 -1.43", "Al 2.42 3.25 -1.43"], "highest_saddle": ["Cl 0.00 0.00 0.00", "As 0.00 0.00 -2.24", "Al 1.67 1.67 0.34", "Al -1.69 -1.69 0.31", "As -0.02 2.94 1.53", "As 2.94 -0.02 1.53", "As -2.96 -0.01 1.51", "As -0.01 -2.96 1.51", "Al -1.44 1.41 2.88", "Al 1.42 -1.45 2.88", "Al -1.61 1.57 -3.05", "Al 1.57 -1.61 -3.05", "As 2.82 2.82 -1.45", "As -2.86 2.83 -1.39", "As 2.83 -2.86 -1.39", "As -0.01 -0.02 4.26", "As -2.85 -2.86 -1.45"]}, "warnings_in_any_run_including_those_set_aside": {"cutoff_below_recommended": "The cutoff of 420 eV is below the recommended 500 eV.", "neb_end_point": "The first end point has a residual force of 0.0565 eV/Å, so the barrier from this end point is underestimated.", "lost_moment": "An atom or the cell lost its initial magnetic moment."}, "run_times": ["a first look at one charge, with several r²SCAN relaxations side by side, in our DFT code (65 atoms): 548 s on 16 vCPUs (AMD EPYC).", "a stretch of the search, which is many r²SCAN relaxations and elastic bands, in our DFT code, 3 runs (65 to 217 atoms): 3,893 to 6,358 s each on 16 vCPUs (AMD EPYC).", "r²SCAN single point, in our DFT code, 2 runs (65 atoms): 47 to 53 s each on 16 vCPUs (AMD EPYC).", "r²SCAN single point, at the higher cutoff and on the finer mesh, in our DFT code, 3 runs (217 atoms): 313 to 335 s each on 16 vCPUs (AMD EPYC).", "relaxations in r²SCAN and then in HSE06, in our DFT code (65 atoms): 236 s on 16 vCPUs (AMD EPYC).", "elastic bands in r²SCAN and then in HSE06, with their ends' relaxations, in our DFT code, 2 runs (65 atoms): 1,123 to 1,251 s each on 16 vCPUs (AMD EPYC).", "HSE06 single point, in our DFT code (65 atoms): 161 s on 16 vCPUs (AMD EPYC).", "r²SCAN single points that test a closed shell against spin-polarised states, in our DFT code (217 atoms): 726 s on 16 vCPUs (AMD EPYC).", "r²SCAN and HSE06 single points that test a closed shell against spin-polarised states, in our DFT code, 2 runs (65 atoms): 989 to 1,003 s each on 16 vCPUs (AMD EPYC)."]}